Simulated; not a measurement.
{"formula": "MgSiN2", "space_group": "Pna2_1", "property": "core-level binding energy in X-ray photoemission", "of": {"line": "Mg 2p3/2"}, "method": {"name": "HSE06 without the valence electrons' spin–orbit coupling, with a core electron taken out of one atom in a supercell of 64 atoms, and the valence electrons relaxed (ΔSCF)", "program": "dft", "known_error": "In our tests without moments, this calculation in HSE06 missed 25 measured lines of B to Ti by 0.45 eV on average, mostly on the low side."}, "notes": ["The hole leaves the supercell charged. The DFT code adds 0.58 eV for its periodic images, with the electrons' permittivity of 4.0 to 4.1 that it gives in r²SCAN.", "Counted from the valence band's top, an energy tells as much of that top as of the atom's charge, and a spectrum that is counted from the Fermi level would lie higher.", "The energies are the calculation's own, with no measured line to set their scale. In the supercell, the DFT code's search for a lower state of the electrons was off. Satellites, vibrations and surfaces are left out.", "The remaining notes are on the crystal's structure and ground state.", "The gap in r²SCAN is typically 20 to 30% too narrow, by our tests."], "caution": "The crystal's structure or ground state is in some doubt; see the notes after the results.", "values": {"binding_energy_from_the_valence_band_top_eV": 47.59, "counted_from": "the valence band's top"}, "structure": {"cell": {"a": 5.272, "b": 6.453, "c": 4.985}, "sites": [["Mg", "4a", 0.0846, 0.1228, 0], ["Si", "4a", 0.0701, 0.6254, 0.0124], ["N", "4a", 0.0484, 0.5953, 0.3594], ["N", "4a", 0.1094, 0.1557, 0.4229]], "relaxed_in": "r²SCAN", "starting_structure": "a calculated one from the Materials Project"}, "ground_state": {"method": "r²SCAN", "program": "dft", "energy_above_hull_meV_per_atom": 0, "magnetic_order": "none"}, "notes_on_the_results": {"notes": ["The same calculation in plain r²SCAN gives 49.55 eV. Part of that difference is the core's own, and alike in all of the element's crystals.", "The remaining notes are on the crystal's structure and ground state.", "Learned potentials relaxed some other structures of this formula and put them higher, and DFT didn't calculate them, so one may still be lower."]}, "run_times": {"this_property": ["HSE06 single point (16 atoms, 32 k-points): 19 s on 16 vCPUs (AMD EPYC).", "r²SCAN DFPT permittivity and Born charges with their ground state (16 atoms, 72 k-points, further k-points of its own for the field's response): 10 s on 16 vCPUs (AMD EPYC).", "pydefect, image-charge correction: 1 s on 4 vCPUs (AMD EPYC).", "HSE06 ΔSCF core-level binding energy from a ground state and a spin-polarised core-hole run (64 atoms, 8 k-points): 17 min on 16 vCPUs (AMD EPYC).", "r²SCAN single point (16 atoms, 32 k-points): 5 s on 4 vCPUs (AMD EPYC).", "r²SCAN ΔSCF core-level binding energy from a ground state and a spin-polarised core-hole run (64 atoms, 8 k-points): 51 s on 16 vCPUs (AMD EPYC).", "Together these used 5.0 vCPU-hours."]}}